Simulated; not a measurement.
{"formula": "Mn4InGaC2", "space_group": "P-6m2", "property": "relaxed structure and formation energy", "method": {"name": "r²SCAN", "program": "dft", "known_error": "On magnetic metals in our tests, it missed measured formation enthalpies by 0.08 eV per atom and volumes by 2% on average. Its competing phases and elements may have used any of our builds. Put on one zero, their energies agreed within 0.13 meV per atom in nine of ten, but about one magnetic run in fifty ended in another state."}, "notes": ["A learned potential took the relaxation's first steps, and DFT finished it. No distortion of lower symmetry was looked for, except any that an order of spins or orbitals brings, so the crystal may be unstable against one.", "The hull is built from a list of measured and predicted phases of these elements, in the same method. Most of those were relaxed by a learned potential and then loosely by DFT, which in a few left the potential's cell as it was.", "In our tests the cohesive energies of 22 transition metals missed by 0.4 eV per atom on average, and a compound carries its elements' errors in proportion.", "The states at the Fermi level are averaged over about 0.1 eV.", "A label such as Mn1 counts that element's sites, in the structure's order.", "Our list of phases has no other structure of this formula, so none was compared.", "r²SCAN can give a metal moments that are too large, or that the real one lacks, and can choose the wrong order."], "values": {"formation_energy_eV_per_atom": -0.106, "energy_above_hull_meV_per_atom": 28, "cohesive_energy_eV_per_atom": 4.28, "band_gap_eV": 0.0, "states_at_fermi_level_per_eV_per_atom": 0.36, "unenhanced_sommerfeld_coefficient_mJ_per_K2_per_mol_of_atoms": 0.84, "density_g_per_cm3": 7.34, "volume_Å3_per_atom": 12.11, "magnetic_order": "antiferromagnetic", "kind_of_order_is_decided_in_this_method": true, "net_moment_μB_per_formula_unit": 0.0, "dimensions_of_bonding": 3, "is_polar": false, "nearest_neighbours_Å": {"Mn–C": 1.98, "Mn–Ga": 2.66, "Mn–In": 2.86}, "neighbours": {"Mn1": "3 C at 2.00 Å, 3 Ga at 2.66 Å and 9 Mn (3 at 2.66 and 6 at 2.96 Å)", "Mn2": "3 C at 1.98 Å, 9 Mn (3 at 2.66 and 6 at 2.96 Å) and 3 In at 2.86 Å", "In": "6 Mn at 2.86 Å and 6 In at 2.96 Å [anticuboctahedron]", "Ga": "6 Mn at 2.66 Å and 6 Ga at 2.96 Å [anticuboctahedron]", "C": "6 Mn (3 at 1.98 and 3 at 2.00 Å) [CMn₆ octahedron, angles 84 to 97°]"}, "lowest_mixture_of_other_formulas": [{"formula": "Mn2GaC", "space_group": "P6_3/mmc", "share_of_atoms": 0.5, "formation_energy_eV_per_atom": -0.173, "structure_is_by_analogy": true}, {"formula": "Mn3InC", "space_group": "Pm-3m", "share_of_atoms": 0.398, "formation_energy_eV_per_atom": -0.112, "structure_is_from": "the Materials Project"}, {"formula": "MnIn4", "space_group": "Im-3m", "share_of_atoms": 0.057, "formation_energy_eV_per_atom": -0.039, "structure_is_by_analogy": true}, {"formula": "C", "share_of_atoms": 0.045}], "energy_above_that_mixture_meV_per_atom": 28}, "structure": {"cell": {"a": 2.962, "c": 12.745}, "sites": [["Mn", "2g", 0, 0, 0.3403], ["Mn", "2h", "1/3", "2/3", 0.1799], ["In", "1a", 0, 0, 0], ["Ga", "1d", "1/3", "2/3", 0.5], ["C", "2i", "2/3", "1/3", 0.2586]], "relaxed_in": "r²SCAN", "before_relaxation": {"source": "a calculated one from the Open Quantum Materials Database", "space_group": "P-6m2", "cell": {"a": 2.961, "c": 12.629}, "sites": [["Mn", "2g", 0, 0, 0.3407], ["Mn", "2h", "1/3", "2/3", 0.181], ["In", "1a", 0, 0, 0], ["Ga", "1d", "1/3", "2/3", 0.5], ["C", "2i", "2/3", "1/3", 0.2597]]}}, "notes_on_the_results": {"notes": ["Through its 3 C, each Mn shares edges with 3 Mn, and corners with 9 Mn (Mn–C–Mn 95 to 179°). That count leaves out In and Ga.", "The formation energy is relative to antiferromagnetic δ-Mn (lower in r²SCAN than its usual form), tetragonal In, α-Ga and graphite."]}, "run_times": {"relaxation_and_ground_state": ["The learned potential PET-OMat, first guess at the structure, which DFT may not use (8 atoms): 10 s on 4 vCPUs (AMD EPYC).", "r²SCAN single point, 17 runs (8 atoms): from 9 s (507 k-points, light settings) to 38 s (1,156 k-points, spin-polarised) on 4 vCPUs (AMD EPYC), summing to 5.0 min.", "r²SCAN single point, 14 runs (spin-polarised): from 7 s to 20 s (both of those: 16 atoms, 338 k-points, light settings) on 16 vCPUs, summing to 3.3 min.", "r²SCAN relaxation, 7 runs (spin-polarised): from 14 s (8 atoms, 507 k-points, 7 steps) to 25 s (16 atoms, 180 k-points, 6 steps) on 16 vCPUs (AMD EPYC), summing to 2.2 min.", "r²SCAN single point with band energies (8 atoms, 1,156 k-points, bands at 298 k-points, spin-polarised): 22 s on 16 vCPUs (AMD EPYC).", "Together these used 1.9 vCPU-hours."]}}